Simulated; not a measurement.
{"formula": "Mg5CdS6", "space_group": "C2/m", "property": "surface energy and band edges", "of": {"face": "(1 0 -1)", "termination": "Mg5CdS6, with Mg5CdS6 at 2.63 Å beneath it as cut"}, "method": {"name": "r²SCAN on a slab, with HSE06 for the band edges that are marked so", "program": "dft", "known_error": "In our tests on ten faces, ionisation energies were on average 0.4 eV off in HSE06 and 0.8 in r²SCAN, and up to 1.1 and 1.7 too low (MgO), and seven faces' affinities 0.3 and 0.4 eV off on average, and up to 0.9 and 1.2; the surface energy is untested."}, "notes": ["The band edges are the crystal's own, and leave out the face's states in the gap.", "The cut breaks 12.1 Mg–S (2.56 to 2.64 Å) and 2.4 Cd–S (2.69 Å) bonds per nm², for the two new faces together.", "The slab is bare and stoichiometric. A learned potential (PET-OMat) chose its cut and starting positions, from which r²SCAN relaxed it, with its middle held. A reconstruction may have been missed.", "The remaining notes are on the crystal's structure and ground state.", "The gap in r²SCAN is typically 20 to 30% too narrow, by our tests."], "values": {"surface_energy_J_per_m2": 0.47, "ionisation_energy_eV": 5.36, "electron_affinity_eV": 2.71, "ionisation_energy_hse06_eV": 5.69, "electron_affinity_hse06_eV": 2.63, "gap_at_face_eV": 2.45, "empty_surface_states_below_conduction_bottom_eV": 0.2, "tensile_surface_stress_averaged_over_directions_N_per_m": 1.7, "outer_atoms_move_out_from_slab_middle_A": {"S": 0.07, "Mg": -0.14, "Cd": -0.03}}, "structure": {"cell": {"a": 6.436, "b": 11.143, "c": 6.434, "beta": 109.52}, "sites": [["Mg", "2a", 0, 0, 0], ["Mg", "4g", 0, 0.3349, 0], ["Mg", "4h", 0, 0.1674, 0.5], ["Cd", "2d", 0, 0.5, 0.5], ["S", "4i", 0.244, 0, 0.7561], ["S", "8j", 0.2448, 0.1704, 0.2466]], "relaxed_in": "r²SCAN", "starting_structure": "a calculated one from the Alexandria database", "slab": {"atoms": 72, "thickness_A": 15.8, "surface_cell": {"a": 7.43, "b": 11.14, "gamma": 90.0}}}, "ground_state": {"method": "r²SCAN", "program": "dft", "energy_above_hull_meV_per_atom": 26, "magnetic_order": "none"}, "run_times": {"this_property": ["The learned potential PET-OMat, first guess at the structure, which DFT may not use (12 atoms): 10 s on 4 vCPUs (AMD EPYC).", "The learned potential PET-OMat, screening and relaxations of candidate slabs, 3 runs (at most 128 atoms): from 32 s (1 face) to 6.2 min (17 faces) on 16 vCPUs (AMD EPYC), summing to 7.3 min.", "r²SCAN relaxation in a fixed cell, 2 runs (48 atoms, cell with vacuum, 4 steps): 40 s (6 k-points) and 75 s (4 k-points) on 4 vCPUs (Intel Xeon 6975P-C).", "r²SCAN relaxation in a fixed cell, 4 runs (cell with vacuum): from 20 s (36 atoms, 6 k-points, 5 steps) to 43 s (72 atoms, 4 k-points, 4 steps) on 16 vCPUs (AMD EPYC), summing to 2.1 min.", "r²SCAN single point, 7 runs: from 8 s (12 atoms, 60 k-points) to 70 s (48 atoms, 6 k-points, cell with vacuum) on 4 vCPUs, summing to 3.3 min.", "r²SCAN single point, 5 runs (cell with vacuum): from 10 s (48 atoms, 4 k-points) to 28 s (60 atoms, 12 k-points) on 16 vCPUs (AMD EPYC), summing to 1.7 min.", "r²SCAN single point with band energies, 3 runs (cell with vacuum): from 49 s (60 atoms, 12 k-points, bands at 17 k-points) to 69 s (72 atoms, 6 k-points, bands at 14 k-points) on 16 vCPUs (AMD EPYC), summing to 3.0 min.", "r²SCAN single point with band energies (12 atoms, 36 k-points, bands at 1 k-point): 5 s on 4 vCPUs (AMD EPYC).", "HSE06 single point with band energies (12 atoms, 36 k-points, bands at 3 k-points): 16 s on 16 vCPUs (AMD EPYC).", "HSE06 single point, 3 runs (4 k-points, cell with vacuum): from 9.1 min (36 atoms) to 21 min (48 atoms) on 16 vCPUs (AMD EPYC), summing to 50 min.", "Together these used 18 vCPU-hours.", "These runs were for 3 cuts of its faces together."]}}